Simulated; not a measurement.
{"series": "A molecule breaks one of a surface atom's bonds (the proton's relay: none; the surface: Si(110), with one F on each top Si atom; the site: 1; the bond: to *Si (a back bond); the atom's end groups: F₃; the atom's bonds to the solid: 1; the earlier steps: 2 × F₂)", "what_changes": "the etchant", "about": "These values are gathered from the members' own records, and the series may have further members that aren't given here. A pair of members is compared in the methods that have both. The methods disagree on it if two put it in opposite orders, each by more than any stated margin, and it's otherwise too close to tell if one is within that margin. Signs are counted likewise. A percentage is null where the mean size is within the margin. Agreement between methods doesn't show that they're right.", "quantities": [{"quantity": "the barrier from the lowest earlier minimum on the surface to the saddle, in eV", "methods_and_checks": [{"for": ["Cl₂", "F₂", "HCl"], "about": "Plane-wave PAW DFT on slabs in VASP 6.6.1, with no zero-point terms. A learned potential proposed the structures, r²SCAN+rVV10 converged them, and any other method is a single point on those. Where 17 saddles from the same search were set against experiments, mostly for small molecules on silicon and metals, r²SCAN+rVV10's energy from the gas was off by 0.38 eV on average (70% of their mean size), and too low in 16. Against seven measured activation energies of eliminations from silanes, halodisilanes and germanes in the gas, r²SCAN+rVV10 with zero-point terms was off by 0.18 eV on average (8%), and missed our mark on the changes between like reactions (0.28 eV off, or about 100% of their mean size). On those molecules ωB97M-V (7%) and CCSD(T) (5%) met our marks. The highest step of one atom's removal didn't predict the measured activation energies of eight whole etches of Si and SiO₂, and missed our mark. Three of those, all by halogens or their atoms, had a stage for which no path to a stable product was found, and the other five were off by 0.8 eV on average (about 80%). These checks, and any counts of repeated searches, are from calculations in our DFT code, another code. The quickest 26 of 28 steps that were searched afresh in both codes had the same sort of outcome, though in one a search found only a part of the path. Their r²SCAN+rVV10 barriers and other energies differed by a mean 0.018 eV (under 2%), and by at most 0.05 eV but for two reaction energies (0.13 and 0.28 eV), whose searches probably found different products. The other 2 weren't compared. RPBE has no dispersion term, so can put a state that dispersion binds, as it does a large adsorbed molecule, far too high. The methods' agreement is therefore also counted without it."}, {"for": ["HF", "H₂O"], "about": "Plane-wave PAW DFT on slabs in VASP 6.6.1, with no zero-point terms. A learned potential proposed the structures, r²SCAN+rVV10 converged them, and any other method is a single point on those. Where 17 saddles from the same search were set against experiments, mostly for small molecules on silicon and metals, r²SCAN+rVV10's energy from the gas was off by 0.38 eV on average (70% of their mean size), and too low in 16. Against seven measured activation energies of eliminations from silanes, halodisilanes and germanes in the gas, r²SCAN+rVV10 with zero-point terms was off by 0.18 eV on average (8%), and missed our mark on the changes between like reactions (0.28 eV off, or about 100% of their mean size). On those molecules ωB97M-V (7%) and CCSD(T) (5%) met our marks. The highest step of one atom's removal didn't predict the measured activation energies of eight whole etches of Si and SiO₂, and missed our mark. Three of those, all by halogens or their atoms, had a stage for which no path to a stable product was found, and the other five were off by 0.8 eV on average (about 80%). These checks, and any counts of repeated searches, are from calculations in our DFT code, another code. The quickest 26 of 28 steps that were searched afresh in both codes had the same sort of outcome, though in one a search found only a part of the path. Their r²SCAN+rVV10 barriers and other energies differed by a mean 0.018 eV (under 2%), and by at most 0.05 eV but for two reaction energies (0.13 and 0.28 eV), whose searches probably found different products. The other 2 weren't compared. RPBE has no dispersion term, so can put a state that dispersion binds, as it does a large adsorbed molecule, far too high. The methods' agreement is therefore also counted without it. A value “on a cluster” is a hybrid's on the slab, corrected to the named method on a cluster that is cut from it, and so isn't independent of that hybrid's."}], "members": [{"member": "Cl₂", "note": "No path was found. Earlier steps left its group in a pit, and the value includes the relief of any strain there."}, {"member": "F₂", "note": "No path was found. Earlier steps left its group in a pit, and the value includes the relief of any strain there."}, {"member": "HCl", "note": "No path was found. Earlier steps left its group in a pit, and the value includes the relief of any strain there."}, {"member": "HF", "note": "Its own record lists a doubt. Earlier steps left its group in a pit, and the value includes the relief of any strain there.", "r²SCAN+rVV10": 1.79, "CCSD(T) on a cluster": 2.07, "HSE06-D3(BJ)": 1.91, "rev-vdW-DF2": 1.79, "RPBE": 2.04, "ωB97M-V on a cluster": 1.92}, {"member": "H₂O", "note": "Earlier steps left its group in a pit, and the value includes the relief of any strain there.", "r²SCAN+rVV10": 0.85, "CCSD(T) on a cluster": 0.98, "HSE06-D3(BJ)": 0.86, "rev-vdW-DF2": 0.86, "RPBE": 1.22, "ωB97M-V on a cluster": 0.89}], "agreement": {"margin": 0.03, "all methods but CCSD(T) on a cluster and RPBE and ωB97M-V on a cluster": {"on_each_member's_sign": {"agree": 2, "disagree": 0}, "on_each_pair's_order": {"agree": 1, "disagree": 0}}, "all methods": {"on_each_member's_sign": {"agree": 2, "disagree": 0}, "on_each_pair's_order": {"agree": 1, "disagree": 0}}, "HSE06-D3(BJ) against r²SCAN+rVV10": {"on_each_member's_sign": {"agree": 2, "disagree": 0}, "on_each_pair's_order": {"agree": 1, "disagree": 0}, "mean_difference": 0.065, "mean_absolute_difference_as_percent_of_the_mean_size": 4.9, "mean_absolute_difference_in_changes_between_members_as_percent_of_their_mean_size": 11.7}, "rev-vdW-DF2 against r²SCAN+rVV10": {"on_each_member's_sign": {"agree": 2, "disagree": 0}, "on_each_pair's_order": {"agree": 1, "disagree": 0}, "mean_difference": 0.005, "mean_absolute_difference_as_percent_of_the_mean_size": 0.4, "mean_absolute_difference_in_changes_between_members_as_percent_of_their_mean_size": 1.1}, "CCSD(T) on a cluster against r²SCAN+rVV10": {"on_each_member's_sign": {"agree": 2, "disagree": 0}, "on_each_pair's_order": {"agree": 1, "disagree": 0}, "mean_difference": 0.205, "mean_absolute_difference_as_percent_of_the_mean_size": 15.5, "mean_absolute_difference_in_changes_between_members_as_percent_of_their_mean_size": 16.0}, "RPBE against r²SCAN+rVV10": {"on_each_member's_sign": {"agree": 2, "disagree": 0}, "on_each_pair's_order": {"agree": 1, "disagree": 0}, "mean_difference": 0.31, "mean_absolute_difference_as_percent_of_the_mean_size": 23.5, "mean_absolute_difference_in_changes_between_members_as_percent_of_their_mean_size": 12.8}, "ωB97M-V on a cluster against r²SCAN+rVV10": {"on_each_member's_sign": {"agree": 2, "disagree": 0}, "on_each_pair's_order": {"agree": 1, "disagree": 0}, "mean_difference": 0.085, "mean_absolute_difference_as_percent_of_the_mean_size": 6.4, "mean_absolute_difference_in_changes_between_members_as_percent_of_their_mean_size": 9.6}}}, {"quantity": "the largest rise on the whole way from the reactants to the products, any desorption included, in eV", "methods_and_checks": [{"for": ["Cl₂", "F₂", "HCl"], "about": "Plane-wave PAW DFT on slabs in VASP 6.6.1, with no zero-point terms. A learned potential proposed the structures, r²SCAN+rVV10 converged them, and any other method is a single point on those. Where 17 saddles from the same search were set against experiments, mostly for small molecules on silicon and metals, r²SCAN+rVV10's energy from the gas was off by 0.38 eV on average (70% of their mean size), and too low in 16. Against seven measured activation energies of eliminations from silanes, halodisilanes and germanes in the gas, r²SCAN+rVV10 with zero-point terms was off by 0.18 eV on average (8%), and missed our mark on the changes between like reactions (0.28 eV off, or about 100% of their mean size). On those molecules ωB97M-V (7%) and CCSD(T) (5%) met our marks. The highest step of one atom's removal didn't predict the measured activation energies of eight whole etches of Si and SiO₂, and missed our mark. Three of those, all by halogens or their atoms, had a stage for which no path to a stable product was found, and the other five were off by 0.8 eV on average (about 80%). These checks, and any counts of repeated searches, are from calculations in our DFT code, another code. The quickest 26 of 28 steps that were searched afresh in both codes had the same sort of outcome, though in one a search found only a part of the path. Their r²SCAN+rVV10 barriers and other energies differed by a mean 0.018 eV (under 2%), and by at most 0.05 eV but for two reaction energies (0.13 and 0.28 eV), whose searches probably found different products. The other 2 weren't compared. RPBE has no dispersion term, so can put a state that dispersion binds, as it does a large adsorbed molecule, far too high. The methods' agreement is therefore also counted without it."}, {"for": ["HF", "H₂O"], "about": "Plane-wave PAW DFT on slabs in VASP 6.6.1, with no zero-point terms. A learned potential proposed the structures, r²SCAN+rVV10 converged them, and any other method is a single point on those. Where 17 saddles from the same search were set against experiments, mostly for small molecules on silicon and metals, r²SCAN+rVV10's energy from the gas was off by 0.38 eV on average (70% of their mean size), and too low in 16. Against seven measured activation energies of eliminations from silanes, halodisilanes and germanes in the gas, r²SCAN+rVV10 with zero-point terms was off by 0.18 eV on average (8%), and missed our mark on the changes between like reactions (0.28 eV off, or about 100% of their mean size). On those molecules ωB97M-V (7%) and CCSD(T) (5%) met our marks. The highest step of one atom's removal didn't predict the measured activation energies of eight whole etches of Si and SiO₂, and missed our mark. Three of those, all by halogens or their atoms, had a stage for which no path to a stable product was found, and the other five were off by 0.8 eV on average (about 80%). These checks, and any counts of repeated searches, are from calculations in our DFT code, another code. The quickest 26 of 28 steps that were searched afresh in both codes had the same sort of outcome, though in one a search found only a part of the path. Their r²SCAN+rVV10 barriers and other energies differed by a mean 0.018 eV (under 2%), and by at most 0.05 eV but for two reaction energies (0.13 and 0.28 eV), whose searches probably found different products. The other 2 weren't compared. RPBE has no dispersion term, so can put a state that dispersion binds, as it does a large adsorbed molecule, far too high. The methods' agreement is therefore also counted without it. A value “on a cluster” is a hybrid's on the slab, corrected to the named method on a cluster that is cut from it, and so isn't independent of that hybrid's."}], "members": [{"member": "Cl₂", "note": "No path was found. Earlier steps left its group in a pit, and the value includes the relief of any strain there."}, {"member": "F₂", "note": "No path was found. Earlier steps left its group in a pit, and the value includes the relief of any strain there."}, {"member": "HCl", "note": "No path was found. Earlier steps left its group in a pit, and the value includes the relief of any strain there."}, {"member": "HF", "note": "Its own record lists a doubt. Earlier steps left its group in a pit, and the value includes the relief of any strain there.", "r²SCAN+rVV10": 1.79, "CCSD(T) on a cluster": 2.07, "HSE06-D3(BJ)": 1.91, "rev-vdW-DF2": 1.79, "RPBE": 2.09, "ωB97M-V on a cluster": 1.92}, {"member": "H₂O", "note": "Earlier steps left its group in a pit, and the value includes the relief of any strain there.", "r²SCAN+rVV10": 0.85, "CCSD(T) on a cluster": 0.98, "HSE06-D3(BJ)": 0.86, "rev-vdW-DF2": 0.86, "RPBE": 1.22, "ωB97M-V on a cluster": 0.89}], "agreement": {"margin": 0.03, "all methods but CCSD(T) on a cluster and RPBE and ωB97M-V on a cluster": {"on_each_member's_sign": {"agree": 2, "disagree": 0}, "on_each_pair's_order": {"agree": 1, "disagree": 0}}, "all methods": {"on_each_member's_sign": {"agree": 2, "disagree": 0}, "on_each_pair's_order": {"agree": 1, "disagree": 0}}, "HSE06-D3(BJ) against r²SCAN+rVV10": {"on_each_member's_sign": {"agree": 2, "disagree": 0}, "on_each_pair's_order": {"agree": 1, "disagree": 0}, "mean_difference": 0.065, "mean_absolute_difference_as_percent_of_the_mean_size": 4.9, "mean_absolute_difference_in_changes_between_members_as_percent_of_their_mean_size": 11.7}, "rev-vdW-DF2 against r²SCAN+rVV10": {"on_each_member's_sign": {"agree": 2, "disagree": 0}, "on_each_pair's_order": {"agree": 1, "disagree": 0}, "mean_difference": 0.005, "mean_absolute_difference_as_percent_of_the_mean_size": 0.4, "mean_absolute_difference_in_changes_between_members_as_percent_of_their_mean_size": 1.1}, "CCSD(T) on a cluster against r²SCAN+rVV10": {"on_each_member's_sign": {"agree": 2, "disagree": 0}, "on_each_pair's_order": {"agree": 1, "disagree": 0}, "mean_difference": 0.205, "mean_absolute_difference_as_percent_of_the_mean_size": 15.5, "mean_absolute_difference_in_changes_between_members_as_percent_of_their_mean_size": 16.0}, "RPBE against r²SCAN+rVV10": {"on_each_member's_sign": {"agree": 2, "disagree": 0}, "on_each_pair's_order": {"agree": 1, "disagree": 0}, "mean_difference": 0.335, "mean_absolute_difference_as_percent_of_the_mean_size": 25.4, "mean_absolute_difference_in_changes_between_members_as_percent_of_their_mean_size": 7.4}, "ωB97M-V on a cluster against r²SCAN+rVV10": {"on_each_member's_sign": {"agree": 2, "disagree": 0}, "on_each_pair's_order": {"agree": 1, "disagree": 0}, "mean_difference": 0.085, "mean_absolute_difference_as_percent_of_the_mean_size": 6.4, "mean_absolute_difference_in_changes_between_members_as_percent_of_their_mean_size": 9.6}}}, {"quantity": "the saddle's energy from the gas, in eV", "methods_and_checks": [{"for": ["Cl₂", "F₂", "HCl"], "about": "Plane-wave PAW DFT on slabs in VASP 6.6.1, with no zero-point terms. A learned potential proposed the structures, r²SCAN+rVV10 converged them, and any other method is a single point on those. Where 17 saddles from the same search were set against experiments, mostly for small molecules on silicon and metals, r²SCAN+rVV10's energy from the gas was off by 0.38 eV on average (70% of their mean size), and too low in 16. Against seven measured activation energies of eliminations from silanes, halodisilanes and germanes in the gas, r²SCAN+rVV10 with zero-point terms was off by 0.18 eV on average (8%), and missed our mark on the changes between like reactions (0.28 eV off, or about 100% of their mean size). On those molecules ωB97M-V (7%) and CCSD(T) (5%) met our marks. The highest step of one atom's removal didn't predict the measured activation energies of eight whole etches of Si and SiO₂, and missed our mark. Three of those, all by halogens or their atoms, had a stage for which no path to a stable product was found, and the other five were off by 0.8 eV on average (about 80%). These checks, and any counts of repeated searches, are from calculations in our DFT code, another code. The quickest 26 of 28 steps that were searched afresh in both codes had the same sort of outcome, though in one a search found only a part of the path. Their r²SCAN+rVV10 barriers and other energies differed by a mean 0.018 eV (under 2%), and by at most 0.05 eV but for two reaction energies (0.13 and 0.28 eV), whose searches probably found different products. The other 2 weren't compared. RPBE has no dispersion term, so can put a state that dispersion binds, as it does a large adsorbed molecule, far too high. The methods' agreement is therefore also counted without it."}, {"for": ["HF", "H₂O"], "about": "Plane-wave PAW DFT on slabs in VASP 6.6.1, with no zero-point terms. A learned potential proposed the structures, r²SCAN+rVV10 converged them, and any other method is a single point on those. Where 17 saddles from the same search were set against experiments, mostly for small molecules on silicon and metals, r²SCAN+rVV10's energy from the gas was off by 0.38 eV on average (70% of their mean size), and too low in 16. Against seven measured activation energies of eliminations from silanes, halodisilanes and germanes in the gas, r²SCAN+rVV10 with zero-point terms was off by 0.18 eV on average (8%), and missed our mark on the changes between like reactions (0.28 eV off, or about 100% of their mean size). On those molecules ωB97M-V (7%) and CCSD(T) (5%) met our marks. The highest step of one atom's removal didn't predict the measured activation energies of eight whole etches of Si and SiO₂, and missed our mark. Three of those, all by halogens or their atoms, had a stage for which no path to a stable product was found, and the other five were off by 0.8 eV on average (about 80%). These checks, and any counts of repeated searches, are from calculations in our DFT code, another code. The quickest 26 of 28 steps that were searched afresh in both codes had the same sort of outcome, though in one a search found only a part of the path. Their r²SCAN+rVV10 barriers and other energies differed by a mean 0.018 eV (under 2%), and by at most 0.05 eV but for two reaction energies (0.13 and 0.28 eV), whose searches probably found different products. The other 2 weren't compared. RPBE has no dispersion term, so can put a state that dispersion binds, as it does a large adsorbed molecule, far too high. The methods' agreement is therefore also counted without it. A value “on a cluster” is a hybrid's on the slab, corrected to the named method on a cluster that is cut from it, and so isn't independent of that hybrid's."}], "members": [{"member": "Cl₂", "note": "No path was found. Earlier steps left its group in a pit, and the value includes the relief of any strain there."}, {"member": "F₂", "note": "No path was found. Earlier steps left its group in a pit, and the value includes the relief of any strain there."}, {"member": "HCl", "note": "No path was found. Earlier steps left its group in a pit, and the value includes the relief of any strain there."}, {"member": "HF", "note": "Its own record lists a doubt. Earlier steps left its group in a pit, and the value includes the relief of any strain there.", "r²SCAN+rVV10": 1.5, "CCSD(T) on a cluster": 1.89, "HSE06-D3(BJ)": 1.73, "rev-vdW-DF2": 1.58, "RPBE": 2.09, "ωB97M-V on a cluster": 1.74}, {"member": "H₂O", "note": "Earlier steps left its group in a pit, and the value includes the relief of any strain there.", "r²SCAN+rVV10": 0.6, "CCSD(T) on a cluster": 0.77, "HSE06-D3(BJ)": 0.67, "rev-vdW-DF2": 0.65, "RPBE": 1.24, "ωB97M-V on a cluster": 0.66}], "agreement": {"margin": 0.03, "all methods but CCSD(T) on a cluster and RPBE and ωB97M-V on a cluster": {"on_each_member's_sign": {"agree": 2, "disagree": 0}, "on_each_pair's_order": {"agree": 1, "disagree": 0}}, "all methods": {"on_each_member's_sign": {"agree": 2, "disagree": 0}, "on_each_pair's_order": {"agree": 1, "disagree": 0}}, "HSE06-D3(BJ) against r²SCAN+rVV10": {"on_each_member's_sign": {"agree": 2, "disagree": 0}, "on_each_pair's_order": {"agree": 1, "disagree": 0}, "mean_difference": 0.15, "mean_absolute_difference_as_percent_of_the_mean_size": 14.3, "mean_absolute_difference_in_changes_between_members_as_percent_of_their_mean_size": 17.8}, "rev-vdW-DF2 against r²SCAN+rVV10": {"on_each_member's_sign": {"agree": 2, "disagree": 0}, "on_each_pair's_order": {"agree": 1, "disagree": 0}, "mean_difference": 0.065, "mean_absolute_difference_as_percent_of_the_mean_size": 6.2, "mean_absolute_difference_in_changes_between_members_as_percent_of_their_mean_size": 3.3}, "CCSD(T) on a cluster against r²SCAN+rVV10": {"on_each_member's_sign": {"agree": 2, "disagree": 0}, "on_each_pair's_order": {"agree": 1, "disagree": 0}, "mean_difference": 0.28, "mean_absolute_difference_as_percent_of_the_mean_size": 26.7, "mean_absolute_difference_in_changes_between_members_as_percent_of_their_mean_size": 24.4}, "RPBE against r²SCAN+rVV10": {"on_each_member's_sign": {"agree": 2, "disagree": 0}, "on_each_pair's_order": {"agree": 1, "disagree": 0}, "mean_difference": 0.615, "mean_absolute_difference_as_percent_of_the_mean_size": 58.6, "mean_absolute_difference_in_changes_between_members_as_percent_of_their_mean_size": 5.6}, "ωB97M-V on a cluster against r²SCAN+rVV10": {"on_each_member's_sign": {"agree": 2, "disagree": 0}, "on_each_pair's_order": {"agree": 1, "disagree": 0}, "mean_difference": 0.15, "mean_absolute_difference_as_percent_of_the_mean_size": 14.3, "mean_absolute_difference_in_changes_between_members_as_percent_of_their_mean_size": 20.0}}}, {"quantity": "the reaction energy, in eV", "methods_and_checks": [{"for": ["Cl₂", "F₂", "HCl"], "about": "Plane-wave PAW DFT on slabs in VASP 6.6.1, with no zero-point terms. A learned potential proposed the structures, r²SCAN+rVV10 converged them, and any other method is a single point on those. Where 17 saddles from the same search were set against experiments, mostly for small molecules on silicon and metals, r²SCAN+rVV10's energy from the gas was off by 0.38 eV on average (70% of their mean size), and too low in 16. Against seven measured activation energies of eliminations from silanes, halodisilanes and germanes in the gas, r²SCAN+rVV10 with zero-point terms was off by 0.18 eV on average (8%), and missed our mark on the changes between like reactions (0.28 eV off, or about 100% of their mean size). On those molecules ωB97M-V (7%) and CCSD(T) (5%) met our marks. The highest step of one atom's removal didn't predict the measured activation energies of eight whole etches of Si and SiO₂, and missed our mark. Three of those, all by halogens or their atoms, had a stage for which no path to a stable product was found, and the other five were off by 0.8 eV on average (about 80%). These checks, and any counts of repeated searches, are from calculations in our DFT code, another code. The quickest 26 of 28 steps that were searched afresh in both codes had the same sort of outcome, though in one a search found only a part of the path. Their r²SCAN+rVV10 barriers and other energies differed by a mean 0.018 eV (under 2%), and by at most 0.05 eV but for two reaction energies (0.13 and 0.28 eV), whose searches probably found different products. The other 2 weren't compared. RPBE has no dispersion term, so can put a state that dispersion binds, as it does a large adsorbed molecule, far too high. The methods' agreement is therefore also counted without it."}, {"for": ["HF", "H₂O"], "about": "Plane-wave PAW DFT on slabs in VASP 6.6.1, with no zero-point terms. A learned potential proposed the structures, r²SCAN+rVV10 converged them, and any other method is a single point on those. Where 17 saddles from the same search were set against experiments, mostly for small molecules on silicon and metals, r²SCAN+rVV10's energy from the gas was off by 0.38 eV on average (70% of their mean size), and too low in 16. Against seven measured activation energies of eliminations from silanes, halodisilanes and germanes in the gas, r²SCAN+rVV10 with zero-point terms was off by 0.18 eV on average (8%), and missed our mark on the changes between like reactions (0.28 eV off, or about 100% of their mean size). On those molecules ωB97M-V (7%) and CCSD(T) (5%) met our marks. The highest step of one atom's removal didn't predict the measured activation energies of eight whole etches of Si and SiO₂, and missed our mark. Three of those, all by halogens or their atoms, had a stage for which no path to a stable product was found, and the other five were off by 0.8 eV on average (about 80%). These checks, and any counts of repeated searches, are from calculations in our DFT code, another code. The quickest 26 of 28 steps that were searched afresh in both codes had the same sort of outcome, though in one a search found only a part of the path. Their r²SCAN+rVV10 barriers and other energies differed by a mean 0.018 eV (under 2%), and by at most 0.05 eV but for two reaction energies (0.13 and 0.28 eV), whose searches probably found different products. The other 2 weren't compared. RPBE has no dispersion term, so can put a state that dispersion binds, as it does a large adsorbed molecule, far too high. The methods' agreement is therefore also counted without it. A value “on a cluster” is a hybrid's on the slab, corrected to the named method on a cluster that is cut from it, and so isn't independent of that hybrid's."}], "members": [{"member": "Cl₂", "note": "Its own record lists a doubt. Earlier steps left its group in a pit, and the value includes the relief of any strain there.", "r²SCAN+rVV10": -4.29, "HSE06-D3(BJ)": -4.28, "rev-vdW-DF2": -4.1, "RPBE": -4.79}, {"member": "F₂", "note": "Its own record lists a doubt. Earlier steps left its group in a pit, and the value includes the relief of any strain there.", "r²SCAN+rVV10": -8.96, "HSE06-D3(BJ)": -8.85, "rev-vdW-DF2": -8.66, "RPBE": -9.61}, {"member": "HCl", "note": "Earlier steps left its group in a pit, and the value includes the relief of any strain there.", "r²SCAN+rVV10": -1.91, "HSE06-D3(BJ)": -1.96, "rev-vdW-DF2": -1.97, "RPBE": -3.16}, {"member": "HF", "note": "Its own record lists a doubt. Earlier steps left its group in a pit, and the value includes the relief of any strain there.", "r²SCAN+rVV10": -2.47, "CCSD(T) on a cluster": -2.7, "HSE06-D3(BJ)": -2.44, "rev-vdW-DF2": -2.47, "RPBE": -3.64, "ωB97M-V on a cluster": -2.57}, {"member": "H₂O", "note": "Earlier steps left its group in a pit, and the value includes the relief of any strain there.", "r²SCAN+rVV10": -2.12, "CCSD(T) on a cluster": -2.35, "HSE06-D3(BJ)": -2.13, "rev-vdW-DF2": -2.14, "RPBE": -3.28, "ωB97M-V on a cluster": -2.25}], "agreement": {"margin": 0.03, "all methods but RPBE and CCSD(T) on a cluster and ωB97M-V on a cluster": {"on_each_member's_sign": {"agree": 5, "disagree": 0}, "on_each_pair's_order": {"agree": 10, "disagree": 0}}, "all methods": {"on_each_member's_sign": {"agree": 5, "disagree": 0}, "on_each_pair's_order": {"agree": 10, "disagree": 0}}, "HSE06-D3(BJ) against r²SCAN+rVV10": {"on_each_member's_sign": {"agree": 5, "disagree": 0}, "on_each_pair's_order": {"agree": 10, "disagree": 0}, "mean_difference": 0.018, "mean_absolute_difference_as_percent_of_the_mean_size": 1.1, "mean_absolute_difference_in_changes_between_members_as_percent_of_their_mean_size": 2.2}, "rev-vdW-DF2 against r²SCAN+rVV10": {"on_each_member's_sign": {"agree": 5, "disagree": 0}, "on_each_pair's_order": {"agree": 10, "disagree": 0}, "mean_difference": 0.082, "mean_absolute_difference_as_percent_of_the_mean_size": 2.9, "mean_absolute_difference_in_changes_between_members_as_percent_of_their_mean_size": 5.7}, "RPBE against r²SCAN+rVV10": {"on_each_member's_sign": {"agree": 5, "disagree": 0}, "on_each_pair's_order": {"agree": 10, "disagree": 0}, "mean_difference": -0.946, "mean_absolute_difference_as_percent_of_the_mean_size": 23.9, "mean_absolute_difference_in_changes_between_members_as_percent_of_their_mean_size": 12.4}, "CCSD(T) on a cluster against r²SCAN+rVV10": {"on_each_member's_sign": {"agree": 2, "disagree": 0}, "on_each_pair's_order": {"agree": 1, "disagree": 0}, "mean_difference": -0.23, "mean_absolute_difference_as_percent_of_the_mean_size": 10.0, "mean_absolute_difference_in_changes_between_members_as_percent_of_their_mean_size": 0.0}, "ωB97M-V on a cluster against r²SCAN+rVV10": {"on_each_member's_sign": {"agree": 2, "disagree": 0}, "on_each_pair's_order": {"agree": 1, "disagree": 0}, "mean_difference": -0.115, "mean_absolute_difference_as_percent_of_the_mean_size": 5.0, "mean_absolute_difference_in_changes_between_members_as_percent_of_their_mean_size": 8.6}}}, {"quantity": "the adsorption energy, in eV", "methods_and_checks": [{"for": ["HCl"], "about": "Plane-wave PAW DFT on slabs in VASP 6.6.1, with no zero-point terms. A learned potential proposed the structures, r²SCAN+rVV10 converged them, and any other method is a single point on those. Where 17 saddles from the same search were set against experiments, mostly for small molecules on silicon and metals, r²SCAN+rVV10's energy from the gas was off by 0.38 eV on average (70% of their mean size), and too low in 16. Against seven measured activation energies of eliminations from silanes, halodisilanes and germanes in the gas, r²SCAN+rVV10 with zero-point terms was off by 0.18 eV on average (8%), and missed our mark on the changes between like reactions (0.28 eV off, or about 100% of their mean size). On those molecules ωB97M-V (7%) and CCSD(T) (5%) met our marks. The highest step of one atom's removal didn't predict the measured activation energies of eight whole etches of Si and SiO₂, and missed our mark. Three of those, all by halogens or their atoms, had a stage for which no path to a stable product was found, and the other five were off by 0.8 eV on average (about 80%). These checks, and any counts of repeated searches, are from calculations in our DFT code, another code. The quickest 26 of 28 steps that were searched afresh in both codes had the same sort of outcome, though in one a search found only a part of the path. Their r²SCAN+rVV10 barriers and other energies differed by a mean 0.018 eV (under 2%), and by at most 0.05 eV but for two reaction energies (0.13 and 0.28 eV), whose searches probably found different products. The other 2 weren't compared. RPBE has no dispersion term, so can put a state that dispersion binds, as it does a large adsorbed molecule, far too high. The methods' agreement is therefore also counted without it."}, {"for": ["HF", "H₂O"], "about": "Plane-wave PAW DFT on slabs in VASP 6.6.1, with no zero-point terms. A learned potential proposed the structures, r²SCAN+rVV10 converged them, and any other method is a single point on those. Where 17 saddles from the same search were set against experiments, mostly for small molecules on silicon and metals, r²SCAN+rVV10's energy from the gas was off by 0.38 eV on average (70% of their mean size), and too low in 16. Against seven measured activation energies of eliminations from silanes, halodisilanes and germanes in the gas, r²SCAN+rVV10 with zero-point terms was off by 0.18 eV on average (8%), and missed our mark on the changes between like reactions (0.28 eV off, or about 100% of their mean size). On those molecules ωB97M-V (7%) and CCSD(T) (5%) met our marks. The highest step of one atom's removal didn't predict the measured activation energies of eight whole etches of Si and SiO₂, and missed our mark. Three of those, all by halogens or their atoms, had a stage for which no path to a stable product was found, and the other five were off by 0.8 eV on average (about 80%). These checks, and any counts of repeated searches, are from calculations in our DFT code, another code. The quickest 26 of 28 steps that were searched afresh in both codes had the same sort of outcome, though in one a search found only a part of the path. Their r²SCAN+rVV10 barriers and other energies differed by a mean 0.018 eV (under 2%), and by at most 0.05 eV but for two reaction energies (0.13 and 0.28 eV), whose searches probably found different products. The other 2 weren't compared. RPBE has no dispersion term, so can put a state that dispersion binds, as it does a large adsorbed molecule, far too high. The methods' agreement is therefore also counted without it. A value “on a cluster” is a hybrid's on the slab, corrected to the named method on a cluster that is cut from it, and so isn't independent of that hybrid's."}], "members": [{"member": "HCl", "note": "Earlier steps left its group in a pit, and the value includes the relief of any strain there.", "r²SCAN+rVV10": -0.24, "HSE06-D3(BJ)": -0.2, "rev-vdW-DF2": -0.21, "RPBE": 0.1}, {"member": "HF", "note": "Its own record lists a doubt. Earlier steps left its group in a pit, and the value includes the relief of any strain there.", "r²SCAN+rVV10": -0.29, "CCSD(T) on a cluster": -0.17, "HSE06-D3(BJ)": -0.18, "rev-vdW-DF2": -0.21, "RPBE": 0.05, "ωB97M-V on a cluster": -0.18}, {"member": "H₂O", "note": "Earlier steps left its group in a pit, and the value includes the relief of any strain there.", "r²SCAN+rVV10": -0.25, "CCSD(T) on a cluster": -0.21, "HSE06-D3(BJ)": -0.2, "rev-vdW-DF2": -0.2, "RPBE": 0.02, "ωB97M-V on a cluster": -0.23}], "agreement": {"margin": 0.03, "all methods but RPBE and CCSD(T) on a cluster and ωB97M-V on a cluster": {"on_each_member's_sign": {"agree": 3, "disagree": 0}, "on_each_pair's_order": {"agree": 0, "disagree": 0, "too_close_to_tell": 3}}, "all methods": {"on_each_member's_sign": {"agree": 0, "disagree": 2, "too_close_to_tell": 1}, "on_each_pair's_order": {"agree": 0, "disagree": 1, "too_close_to_tell": 2}}, "HSE06-D3(BJ) against r²SCAN+rVV10": {"on_each_member's_sign": {"agree": 3, "disagree": 0}, "on_each_pair's_order": {"agree": 0, "disagree": 0, "too_close_to_tell": 3}, "mean_difference": 0.0667, "mean_absolute_difference_as_percent_of_the_mean_size": 25.6, "mean_absolute_difference_in_changes_between_members_as_percent_of_their_mean_size": 140.0}, "rev-vdW-DF2 against r²SCAN+rVV10": {"on_each_member's_sign": {"agree": 3, "disagree": 0}, "on_each_pair's_order": {"agree": 0, "disagree": 0, "too_close_to_tell": 3}, "mean_difference": 0.0533, "mean_absolute_difference_as_percent_of_the_mean_size": 20.5, "mean_absolute_difference_in_changes_between_members_as_percent_of_their_mean_size": 100.0}, "RPBE against r²SCAN+rVV10": {"on_each_member's_sign": {"agree": 0, "disagree": 2, "too_close_to_tell": 1}, "on_each_pair's_order": {"agree": 1, "disagree": 0, "too_close_to_tell": 2}, "mean_difference": 0.317, "mean_absolute_difference_as_percent_of_the_mean_size": 121.8, "mean_absolute_difference_in_changes_between_members_as_percent_of_their_mean_size": 140.0}, "CCSD(T) on a cluster against r²SCAN+rVV10": {"on_each_member's_sign": {"agree": 2, "disagree": 0}, "on_each_pair's_order": {"agree": 0, "disagree": 1}, "mean_difference": 0.08, "mean_absolute_difference_as_percent_of_the_mean_size": 29.6, "mean_absolute_difference_in_changes_between_members_as_percent_of_their_mean_size": 200.0}, "ωB97M-V on a cluster against r²SCAN+rVV10": {"on_each_member's_sign": {"agree": 2, "disagree": 0}, "on_each_pair's_order": {"agree": 0, "disagree": 1}, "mean_difference": 0.065, "mean_absolute_difference_as_percent_of_the_mean_size": 24.1, "mean_absolute_difference_in_changes_between_members_as_percent_of_their_mean_size": 225.0}}}]}